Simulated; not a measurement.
{"material": "amorphous Hf₈₃Lu₁₇ oxide", "nominal_atomic_percent": {"Hf": 28.47, "Lu": 5.83, "O": 65.69}, "how_its_cells_were_made": "The learned potential PET-MAD-S 1.6 cooled 6 melts of about 102 atoms (starting temperature 4100 to 4500 K) at 91 to 99 K/ps, with its pressure corrected to DFT's, to 45% of their starting temperature, and then to 300 K in a few ps. VASP, in r²SCAN+rVV10 without spin, then relaxed each glass's atoms and volume at 0 K. Springs kept the hot anions from pairing. So fast a quench leaves more disorder than a real glass has, and the composition may really crystallise or unmix.", "cell": "Number 5 of 6. One cell's values scatter about the glass's.", "atoms_in_the_cell": {"Hf": 29, "Lu": 6, "O": 67}, "structure": {"method": "A learned potential's quench, last relaxed in r²SCAN+rVV10 by our DFT code.", "cubic_cell_side_angstrom": 10.828, "positions_angstrom": {"Hf": [[1.06, 9.0, 5.43], [1.0, 3.36, 6.16], [2.08, 7.51, 1.72], [2.95, 5.7, 6.91], [0.91, 1.24, 3.48], [6.87, 0.12, 0.54], [1.71, 2.94, 9.39], [8.56, 3.19, 6.21], [7.56, 6.48, 9.64], [5.26, 2.89, 7.1], [2.71, 4.22, 1.53], [1.97, 10.65, 0.64], [6.42, 3.88, 1.63], [4.42, 8.79, 6.22], [2.22, 8.5, 8.63], [4.22, 10.31, 2.81], [9.87, 1.16, 0.64], [7.82, 6.27, 3.55], [6.38, 0.19, 4.96], [0.44, 6.07, 3.94], [4.56, 5.65, 9.84], [7.25, 0.37, 8.13], [10.43, 8.43, 10.66], [10.44, 0.55, 8.38], [5.69, 7.64, 1.82], [2.74, 0.66, 6.92], [9.14, 3.27, 3.11], [10.16, 4.94, 0.71], [6.29, 5.75, 6.64]], "Lu": [[10.39, 6.15, 7.58], [4.02, 2.83, 4.22], [8.11, 3.13, 9.49], [4.49, 1.55, 10.05], [9.33, 9.34, 3.03], [8.35, 8.57, 6.35]], "O": [[8.07, 10.03, 4.65], [9.2, 5.16, 9.75], [0.27, 6.71, 0.79], [5.93, 6.63, 8.45], [1.07, 4.05, 0.22], [8.6, 4.62, 4.69], [1.07, 10.11, 7.42], [8.68, 10.39, 1.27], [6.22, 2.12, 8.7], [6.01, 5.82, 2.65], [3.2, 6.74, 8.8], [2.93, 9.92, 5.42], [10.82, 10.42, 10.17], [8.92, 10.03, 7.86], [8.32, 5.05, 1.91], [3.57, 3.61, 10.43], [0.34, 7.7, 8.92], [10.31, 2.65, 4.88], [5.85, 7.08, 10.81], [2.32, 0.98, 9.83], [6.25, 2.02, 0.62], [3.56, 2.19, 8.11], [4.56, 6.77, 6.08], [5.22, 9.37, 4.46], [5.65, 4.09, 5.49], [2.96, 3.98, 5.77], [1.05, 1.87, 7.57], [0.07, 10.34, 4.38], [2.08, 5.74, 2.75], [9.66, 7.16, 3.52], [10.35, 7.84, 6.08], [6.54, 4.63, 10.4], [8.92, 1.79, 7.73], [8.56, 7.93, 10.53], [9.07, 3.03, 0.83], [10.62, 2.17, 9.71], [0.93, 5.49, 5.77], [7.16, 7.01, 5.34], [6.3, 9.82, 6.78], [8.34, 6.81, 7.74], [7.22, 2.86, 3.11], [2.23, 8.71, 10.66], [4.55, 4.69, 7.89], [7.05, 1.64, 6.21], [7.52, 7.99, 2.57], [4.53, 3.72, 2.26], [0.91, 1.37, 1.31], [1.96, 1.62, 5.25], [8.33, 0.91, 9.96], [7.32, 4.14, 7.51], [3.38, 6.09, 0.66], [9.78, 1.38, 2.75], [6.02, 10.54, 9.64], [0.45, 9.15, 1.59], [3.69, 9.79, 7.9], [3.92, 0.27, 0.9], [5.21, 1.05, 3.52], [2.28, 10.71, 2.79], [10.06, 4.06, 7.13], [5.9, 9.71, 1.74], [2.18, 2.9, 3.02], [3.81, 8.3, 2.33], [2.3, 7.71, 6.68], [4.55, 1.28, 5.99], [10.69, 4.54, 2.7], [1.42, 7.84, 3.79], [1.61, 4.5, 8.05]]}}, "density": {"method": "The volume that VASP's r²SCAN+rVV10 gave after the learned potential's quench.", "known_error": "It was 4% from the measured density (root mean square) in 45 oxide glasses and dense films.", "g_per_cm3": 9.55}, "thermal_conductivity": {"method": "Calculated by the harmonic theory of Allen and Feldman, in r²SCAN+rVV10 without spin, by our plane-wave PAW DFT code. That relaxed the cell's atoms again at its volume, to 0.003 eV/Å, and found its force constants by perturbation theory, at 500 eV and Γ. They were interpolated to 4×4×4 wavevectors, with the long-ranged forces of the Born charges. A mode's diffusivity sums its couplings to the others by the heat flux, and we gave that sum's delta function a Gaussian's standard deviation of 1.1 meV, which is four spacings of the lower half of the modes. The modes have Bose–Einstein statistics, and the structure is frozen at every temperature. Anharmonicity, the long free paths of sound waves, any electrons' heat and a film's interfaces are left out.", "known_error": "It usually reads low, and it failed its check on films. For about 55 bulk oxide glasses at room temperature, it gave a median 0.8 of the measured value, and 0.65 to 1.1 for eight in ten. About a quarter of those were measured as diffusivities, which we multiplied by our own heat capacities. For 19 oxide and nitride films the median was 0.8 too, but that range was 0.5 to 1.6, and it predicted the changes between one laboratory's films no better than assuming none. In–Zn and In–Ga–Zn oxides read 0.45 to 0.75, and no oxide of Hf or Zr could be checked. Other temperatures are nearly unchecked, and the cold values can be much lower still, as Si₃N₄'s was at 100 K.", "at_300_k_w_per_m_k": 0.828, "along_x_y_and_z_at_300_k_w_per_m_k": [0.85, 0.81, 0.825], "by_temperature_w_per_m_k": {"100 K": 0.411, "150 K": 0.564, "200 K": 0.681, "250 K": 0.767, "300 K": 0.828, "400 K": 0.905, "500 K": 0.947, "600 K": 0.973}}, "dielectric_response": {"method": "Perturbation theory in r²SCAN+rVV10 by our DFT code, on a shifted 2×2×2 mesh, with the ions' part from the harmonic modes at Γ. One soft mode can dominate that part in a cell.", "known_error": "These weren't themselves checked against measurements. In 356 oxide cells both constants were a median 2% above those of a method in VASP, whose static constant erred by about 25% against measured oxides. That one was 1.6 to 1.8 times too high for five of nine films with much La or Zr, and only 0.4 to 0.6 of the four highest measured constants, those of Nb₂O₅, SrTa₂O₆, LaLuO₃ and a bismuth borate.", "electronic_dielectric_constant": 4.31, "static_dielectric_constant": 18.4, "mean_born_charges_e": {"Hf": 4.91, "Lu": 3.86, "O": -2.47}}, "run_times": ["r²SCAN+rVV10 relaxation, perturbation theory with a field and Allen–Feldman sums in our DFT code (102 atoms): 1,061 s on 16 vCPUs (AMD EPYC)."]}